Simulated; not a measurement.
{"formula": "Cu2CdSiTe2S2", "space_group": "C2", "property": "spin–orbit splittings at the band edges", "method": {"name": "r²SCAN with spin–orbit coupling", "program": "dft", "known_error": "In our tests on 11 semiconductors with no atom heavier than tellurium, r²SCAN's split-off energies were typically 5% under the measured ones (in Carrier and Wei, arXiv:cond-mat/0403409), while its gaps are usually too narrow, and its spin splittings have had only one test against measurement (Sakano et al., arXiv:1205.3005)."}, "notes": ["The bands, and so the gap, were made self-consistent with spin–orbit coupling, with no atom moved.", "The remaining notes are on the crystal's structure and ground state.", "r²SCAN puts Cu's and Ag's filled d levels too high, so such a compound's gap is typically 0.6 to 1.1 eV too narrow, and can close."], "values": {"r²SCAN_gap_without_the_coupling_eV": 0.98, "r²SCAN_gap_with_the_coupling_eV": 0.94, "valence_top_at": "Γ", "conduction_bottom_at": "Γ", "valence_split_off_energy_eV": 0.2, "valence_spin_splitting_meV": 6, "valence_spin_splitting_coefficient_α_eV_Å": 0.33, "conduction_spin_splitting_meV": 0, "conduction_spin_splitting_coefficient_α_eV_Å": 0.17}, "structure": {"cell": {"a": 12.281, "b": 5.805, "c": 5.792, "beta": 115.89}, "sites": [["Cu", "4c", 0.25, 0, 0.3014], ["Cd", "2a", 0, 0.4802, 0], ["Si", "2b", 0, 0.0436, 0.5], ["Te", "4c", 0.1387, 0.7884, 0.8628], ["S", "4c", 0.126, 0.2372, 0.4034]], "relaxed_in": "r²SCAN", "starting_structure": "a calculated one from the Open Quantum Materials Database"}, "ground_state": {"method": "r²SCAN", "program": "dft", "energy_above_hull_meV_per_atom": 58, "magnetic_order": "none"}, "notes_on_the_results": {"notes": ["Without the coupling, the valence edge at Γ has three levels within 271 meV. With it, the second pair of levels there lies 160 meV lower than the first, and the third 360 meV lower. That fits one threefold level which the crystal field has split, with a split-off energy of 196 meV, though the levels' orbitals weren't examined.", "Without the coupling, the conduction edge isn't a threefold level that lies clear of the other bands, so it gets no split-off energy.", "Spins at the valence edge: the band's two branches lie 6.4 meV apart. The edge lies 0.012 Å⁻¹ from Γ, where time reversal makes them meet, and under 1 meV higher than the band there. Near Γ they part by 2αk, with a linear coefficient α of 0.33 eV Å roughly along [1 0 2] and 0.05 across it. The spins keep mostly to one axis, roughly along [1 0 −3]. Their component along it makes up 99% of their squared length, with each direction of k weighted by its splitting squared. Rashba's pattern makes up 53% of the spins' squared length, with the same weights.", "Spins at the conduction edge: the band's two branches lie within 1 meV of each other. Near Γ they part by 2αk, with a linear coefficient α of 0.17 eV Å along [3 0 −2], 0.07 roughly along [1 0 3], and next to nothing at right angles to both. The spins mix Rashba's pattern with Dresselhaus's. Their component along any one axis makes up at most 82% of their squared length, with each direction of k weighted by its splitting squared. Rashba's pattern makes up 70% of the spins' squared length, with the same weights."]}, "run_times": {"this_property": ["r²SCAN+SOC single point with band energies (8 atoms, 75 k-points, with a search for the band edges over many further k-points): 39 s on 16 vCPUs (AMD EPYC)."]}}